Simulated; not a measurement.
{"formula": "ErCdNpO6", "space_group": "P4_2nm", "property": "band gap", "method": {"name": "HSE06, without phonons or spin–orbit coupling, but for the values that name the coupling", "program": "our DFT code", "known_error": "In our three tests on gaps that end in an empty f level, HSE06 without spin–orbit coupling lay 0 to 1.1 eV above the measured optical gap."}, "notes": ["HSE06's band edges were sought on its k-mesh, at points where the ground state's bands lie at or near their edges, and where its own levels pointed to a narrower gap. So a place that symmetry doesn't fix is usually taken from those bands, and is only rough.", "Real 4f levels can lie within the gap, and absorb light below it.", "Coordinates of k are in the reciprocal axes of the conventional cell.", "The remaining notes are on the crystal's structure and ground state.", "Er is calculated as trivalent, with its 4f electrons held in the core, so their moment and levels are left out. Its PAW file is pslibrary's, regenerated with an added f projector that was set by agreement with VASP.", "The ground state's values with spin–orbit coupling are our DFT code's without it, plus the changes that VASP finds in r²SCAN, since our DFT code can't add it with our PAW files that hold 4f electrons in the core."], "caution": "The crystal's structure or ground state is in some doubt; see the notes after the results.", "values": {"band_gap_eV": 2.93, "gap_type": "indirect", "valence_top_at": "near k = (0.17, 0, 0)", "conduction_bottom_at": "M", "least_direct_gap_eV": 2.98, "least_direct_gap_at": "near k = (0.17, 0, 0)", "band_gap_with_spin_orbit_eV": 2.52, "least_direct_gap_with_spin_orbit_eV": 2.53}, "structure": {"cell": {"a": 5.021, "c": 10.137}, "sites": [["Er", "2a", 0, 0, 0], ["Cd", "2a", 0, 0, 0.3306], ["Np", "2a", 0, 0, 0.6649], ["O", "4c", 0.1817, 0.1817, 0.8187], ["O", "4c", 0.1909, 0.1909, 0.5168], ["O", "4c", 0.2173, 0.2173, 0.1609]], "relaxed_in": "r²SCAN", "starting_structure": "a calculated one from the Alexandria database"}, "ground_state": {"method": "r²SCAN", "program": "our DFT code", "energy_above_hull_meV_per_atom": 61, "band_gap_eV": 1.27, "band_gap_with_spin_orbit_eV": 0.87, "magnetic_order_without_4f_moments": "none"}, "notes_on_the_results": {"notes": ["The gap with spin–orbit coupling is HSE06's, less the 0.41 eV that the coupling takes from the gap in VASP's r²SCAN on this structure. That is only an estimate, and may be too wide, since VASP's band edges weren't searched for. The least direct gap with it is estimated in the same way. The coupling can't be added in our DFT code, since our PAW files with 4f electrons in the core are only scalar-relativistic.", "The remaining notes are on the crystal's structure and ground state.", "The ground state's band edges weren't searched for again with spin–orbit coupling, so its gap with that may be too wide."]}, "run_times": {"this_property": ["Our DFT code, HSE06 single point with band energies (18 atoms, 64 k-points, bands at 1 k-point): 65 s on 16 vCPUs (AMD EPYC)."]}}